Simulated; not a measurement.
{"formula": "RbSc5Te8", "space_group": "C2/m", "property": "band gap under pressure", "method": {"name": "r²SCAN+rVV10, from cells of slightly less and more volume with the shape and atoms relaxed, at 0 K", "program": "dft", "known_error": "In our tests of r²SCAN on nine mostly stiff crystals without moments, the gap's dE/d ln V was on average 1.0 eV from the measured one and its dE/dP 7 meV per GPa, though a soft crystal's error per GPa can be many times that."}, "notes": ["The slopes leave out spin–orbit coupling, which can change them.", "The remaining notes are on the crystal's structure and ground state.", "Without spin–orbit coupling, a narrow gap in r²SCAN+rVV10 of a compound of Sb, Te, Hg or Tl can be too wide as well as too narrow.", "With spin–orbit coupling a gap in r²SCAN+rVV10 is usually too narrow, so it needn't be nearer the real one than the gap without."], "values": {"gap_slope_with_pressure_meV_per_GPa": -86.7, "gap_slope_with_log_volume_eV": 2.97, "least_direct_gap_slope_with_log_volume_eV": 2.35, "hydrostatic_bulk_modulus_GPa": 34.3}, "structure": {"cell": {"a": 21.342, "b": 4.149, "c": 10.239, "beta": 104.3}, "sites": [["Rb", "2a", 0, 0, 0], ["Sc", "2d", 0, 0.5, 0.5], ["Sc", "4i", 0.1557, 0, 0.4766], ["Sc", "4i", 0.2052, 0, 0.845], ["Te", "4i", 0.0749, 0, 0.6659], ["Te", "4i", 0.2623, 0, 0.3415], ["Te", "4i", 0.3361, 0, 0.0015], ["Te", "4i", 0.4156, 0, 0.6865]], "relaxed_in": "r²SCAN+rVV10", "starting_structure": "a calculated one from the Materials Project"}, "ground_state": {"method": "r²SCAN+rVV10", "program": "dft", "energy_above_hull_meV_per_atom": 0, "band_gap_eV": 0.59, "band_gap_with_spin_orbit_eV": 0.34, "magnetic_order": "none"}, "notes_on_the_results": {"notes": ["With 2% less and more volume (steps of 0.02 in ln V), and the shape and atoms relaxed, the pressure changes by +0.72 and −0.65 GPa, which is a bulk modulus of 34.3 GPa. Each 1% of volume changes a by 0.34%, b by 0.29% and c by 0.41%, and the angles too.", "The r²SCAN+rVV10 gap changes by −62 meV when squeezed and by +57 meV when stretched, so dE/d ln V is 2.97 eV and dE/dP is −86.7 meV per GPa.", "The least direct gap changes by −47 meV when squeezed and by +47 meV when stretched, so its dE/d ln V is 2.35 eV and its dE/dP is −68.7 meV per GPa."]}, "run_times": {"this_property": ["r²SCAN+rVV10 relaxation in a fixed cell, 7 runs (14 atoms, 108 k-points): from 14 s (1 step) to 37 s (4 steps) on 16 vCPUs (AMD EPYC), summing to 3.1 min.", "r²SCAN+rVV10 single point with band energies, 3 runs (14 atoms, 60 k-points, bands at 38 k-points): 11 to 15 s each on 16 vCPUs (AMD EPYC), summing to 39 s.", "Together these used 61 vCPU-minutes."]}}